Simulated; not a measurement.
{"formula": "Ba2Rh3IrSn4", "space_group": "P-4m2", "property": "plasma frequency and Fermi velocity", "method": {"name": "r²SCAN", "program": "The DFT code and BoltzTraP2 26.3.1", "known_error": "In our tests on 28 metals, its plasma frequencies missed the measured ones by 13% in the median and were mostly too high, most of all in the magnets Fe and FeSn, at 1.7 and 2.6 times the measured."}, "notes": ["BoltzTraP2 interpolated the bands from 228 irreducible k-points. The sums over the Fermi surface are at 300 K, without spin–orbit coupling. The plasma frequency is Drude's, unscreened. All electrons are taken to have one mean free path λ, which isn't calculated. Correlations that make electrons heavier are left out."], "structure": {"cell": {"a": 4.604, "c": 10.995}, "sites": [["Ba", "2g", 0, 0.5, 0.2458], ["Rh", "1a", 0, 0, 0], ["Rh", "2g", 0, 0.5, 0.6268], ["Ir", "1b", 0.5, 0.5, 0], ["Sn", "1c", 0.5, 0.5, 0.5], ["Sn", "1d", 0, 0, 0.5], ["Sn", "2g", 0, 0.5, 0.8776]], "relaxed_in": "r²SCAN", "starting_structure": "a calculated one from the Alexandria database"}, "values": {"plasma_frequency_eV": 3.37, "rms_fermi_velocity_1e5_m_per_s": 4.12, "resistivity_times_mean_free_path_1e-16_ohm_m2": 19.2, "lowest_plasma_frequency_eV": 1.69, "highest_plasma_frequency_eV": 3.95, "resistivity_times_mean_free_path_along_best_axis_1e-16_ohm_m2": 13.9, "resistivity_times_mean_free_path_along_worst_axis_1e-16_ohm_m2": 81.4}, "ground_state": {"method": "r²SCAN", "program": "dft", "energy_above_hull_meV_per_atom": 23, "magnetic_order": "none"}, "notes_on_the_results": {"notes": ["The plasma frequency is 3.95 eV in the ab plane and 1.69 along c, with a root mean square of 3.37. On their own k-mesh, these sums have 0.60 states per eV and atom at the Fermi level.", "The resistivity times λ is 13.9 × 10⁻¹⁶ Ω m² in the ab plane and 81.4 along c, with a harmonic mean of 19.2."]}, "run_times": {"this_property": ["r²SCAN single point with band energies (10 atoms, 196 k-points, bands at 40 k-points): 31 s on 4 vCPUs (AMD EPYC).", "r²SCAN single point with band energies, 4 runs (10 atoms, 196 k-points): from 16 s (bands at 98 k-points) to 50 s (bands at 320 k-points) on 16 vCPUs (AMD EPYC), summing to 2.0 min.", "BoltzTraP2, band interpolation and Boltzmann transport, 3 runs (10 atoms, 10 bands): from 4 s (98 irreducible k-points) to 6 s (228 irreducible k-points) on 4 vCPUs (AMD EPYC), summing to 15 s.", "Together these used 36 vCPU-minutes."]}}